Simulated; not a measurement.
{"formula": "Cs4Rb2ZnFeO5", "space_group": "Cm", "property": "altermagnetism and spin splitting", "method": {"name": "r²SCAN+U (U = 2.5 eV on Fe)", "program": "dft", "known_error": "Its classing of a given order agreed with a second analysis for all 137 antiferromagnets in our tests, so it is as sure as the calculated order and structure."}, "notes": ["In the calculated order, spins are opposed in half of the Fe–Fe pairs at 7.11 Å and in all at 7.14 Å. The real crystal's pattern can be another.", "The remaining notes are on the crystal's structure and ground state.", "In our tests on oxides, the gap in r²SCAN with a U missed measured ones by 0.5 eV on average, and was about as often too wide as too narrow.", "r²SCAN+U can choose the wrong magnetic order, or give one to a crystal that really has none."], "structure": {"cell": {"a": 7.246, "b": 12.239, "c": 7.141, "beta": 93.13}, "sites": [["Cs", "2a", 0, 0, 0], ["Cs", "2a", 0.324, 0, 0.6289], ["Cs", "4b", 0.1533, 0.259, 0.3116], ["Rb", "4b", 0.1618, 0.2791, 0.8137], ["Zn", "2a", 0.4649, 0, 0.1185], ["Fe", "2a", 0.853, 0, 0.5078], ["O", "2a", 0.6618, 0, 0.3125], ["O", "4b", 0.3703, 0.1336, 0.0277], ["O", "4b", 0.4508, 0.3684, 0.6017]], "relaxed_in": "r²SCAN+U (U = 2.5 eV on Fe)", "starting_structure": "a calculated one from the Open Quantum Materials Database"}, "values": {"is_altermagnet": false, "largest_spin_moment_within_a_sphere_μB": 3.23}, "ground_state": {"method": "r²SCAN+U", "program": "dft", "energy_above_hull_meV_per_atom": 4, "magnetic_order": "antiferromagnetic"}, "notes_on_the_results": {"notes": ["It isn't an altermagnet, since a translation takes one spin's atoms to the other's, which makes the two spins' bands the same at every k-point. None of the orders that were searched is one.", "The remaining notes are on the crystal's structure and ground state.", "The spins lie 7.1 Å or more apart and hardly couple, so they would be paramagnetic at all but the lowest temperatures."]}}